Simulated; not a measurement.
{"formula": "C12H9F6N4P", "space_group": "P2_1", "property": "band gap", "method": {"name": "HSE06, without phonons or spin–orbit coupling, but for the values that name the coupling", "program": "dft", "known_error": "In our tests on crystals of molecules or rare-gas atoms, HSE06's gap was 2 to 4.6 eV narrower than our G₀W₀'s and 3.8 narrower than one measured band gap, though 0.3 above one edge of absorption."}, "notes": ["Coordinates of k are in the reciprocal axes of the conventional cell."], "caution": "The crystal's structure or ground state is in some doubt; see the notes after the results.", "structure": {"cell": {"a": 7.45, "b": 10.187, "c": 8.961, "beta": 92.28}, "sites": [["C", "2a", 0.0258, -0.0065, 0.1014], ["C", "2a", 0.051, 0.6069, 0.8251], ["C", "2a", 0.0817, 0.5594, 0.2881], ["C", "2a", 0.1349, 0.5464, 0.1459], ["C", "2a", 0.1242, 0.2696, 0.5541], ["C", "2a", 0.1556, 0, 0.8529], ["C", "2a", 0.2158, 0.0396, 0.5916], ["C", "2a", 0.2203, 0.1567, 0.51], ["C", "2a", 0.3251, 0.9348, 0.5578], ["C", "2a", 0.335, 0.1666, 0.3906], ["C", "2a", 0.4401, 0.9468, 0.4402], ["C", "2a", 0.4453, 0.0621, 0.357], ["H", "2a", 0.0467, 0.4056, 0.867], ["H", "2a", 0.1666, 0.9829, 0.1374], ["H", "2a", 0.155, 0.5843, 0.39], ["H", "2a", 0.2637, 0.5598, 0.0976], ["H", "2a", 0.2912, 0.9754, 0.8886], ["H", "2a", 0.3154, 0.8449, 0.6215], ["H", "2a", 0.3378, 0.2565, 0.3263], ["H", "2a", 0.5237, 0.8648, 0.4102], ["H", "2a", 0.4659, 0.5703, 0.7348], ["P", "2a", 0.4352, 0.2834, 0.9569], ["N", "2a", 0.0154, 0.0095, 0.9393], ["N", "2a", 0.1116, 0.6963, 0.7666], ["N", "2a", 0.0547, 0.3649, 0.5917], ["N", "2a", 0.1001, 0.0302, 0.7137], ["F", "2a", 0.2333, 0.2429, 0.0019], ["F", "2a", 0.364, 0.8253, 0.0869], ["F", "2a", 0.3556, 0.4167, 0.8838], ["F", "2a", 0.4892, 0.6489, 0.9711], ["F", "2a", 0.4068, 0.2101, 0.7977], ["F", "2a", 0.4657, 0.3572, 0.1163]], "relaxed_in": "r²SCAN+rVV10", "starting_structure": "a measured one from the Crystallography Open Database"}, "values": {"band_gap_eV": 4.8, "gap_type": "direct", "valence_top_at": "zone-boundary point k = (0.5, 0, 0)", "conduction_bottom_at": "zone-boundary point k = (0.5, 0, 0)", "least_direct_gap_eV": 4.8, "band_gap_with_spin_orbit_eV": 4.8}, "ground_state": {"method": "r²SCAN+rVV10", "program": "dft", "energy_above_hull_meV_per_atom": 252, "band_gap_eV": 4.01, "magnetic_order": "none"}, "notes_on_the_results": {"notes": ["Spin–orbit coupling doesn't change the gap in r²SCAN on this structure, and so is taken not to change HSE06's.", "The remaining notes are on the crystal's structure and ground state.", "The crystal's relaxation moved far from the starting structure.", "Its volume ends 6% smaller than in the measured structure from which it began. The calculation leaves out thermal and zero-point expansion."]}, "run_times": {"this_property": ["HSE06 single point with band energies (64 atoms, 8 k-points, bands at 4 k-points): 28 s on 32 vCPUs (AMD EPYC).", "r²SCAN single point, 2 runs (64 atoms): 14 s (16 k-points) and 26 s (60 k-points) on 16 vCPUs.", "r²SCAN single point with band energies, 2 runs (64 atoms, 16 k-points): 69 s (bands at 32 k-points) and 96 s (bands at 69 k-points) on 16 vCPUs (Intel Xeon).", "r²SCAN+SOC single point with band energies (64 atoms, 16 k-points, with a search for the band edges over many further k-points): 3.0 min on 16 vCPUs (AMD EPYC).", "Together these used 2.0 vCPU-hours.", "Of these, the runs added for a study of the band edges with spin–orbit coupling (methods run: r²SCAN, r²SCAN+SOC) used 1.7 vCPU-hours.", "A calculation may also rest on runs that weren't added for it."]}}